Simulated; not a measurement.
{"formula": "BP0.631As0.369", "space_group": "F-43m", "property": "random alloy", "of": {"alloy": "BP1-xAsx", "x": 0.369}, "method": {"name": "r²SCAN on a special quasirandom cell of 130 atoms, at 0 K and without the entropy of mixing; the gap is HSE06's without spin–orbit coupling, self-consistent on one k-point, plus what a dense mesh adds in the end members, and with degenerate band edges averaged", "program": "The DFT code, and icet 4.0 for the arrangement", "known_error": "In our tests on 14 alloys of tetrahedral semiconductors, the gap (with spin–orbit coupling, where that was calculated) was on average 0.2 eV narrower than the measured one (mostly at low temperature); outside the nitrides the bowing was on average 0.1 eV off, and usually too small; and six alloys' interaction parameters lay on average 0.03 eV from those fitted to phase diagrams, usually above."}, "notes": ["The distances are means over each shared site's 4 nearest atoms.", "Our list of phases has no other structure of this formula, so none was compared.", "Coordinates of k are in the reciprocal axes of the conventional cell."], "values": {"band_gap_eV": 1.89, "band_gap_with_spin_orbit_eV": 1.85, "gap_type": "indirect", "valence_top_at": "Γ", "conduction_bottom_at": "near k = (0.83, 0, 0)", "bowing_at_this_x_eV": 0.1, "end_members_gaps_in_this_structure_eV": {"BP": 1.96, "BAs": 1.84}, "mixing_energy_meV_per_atom": 10.7, "interaction_parameter_eV_per_shared_site": 0.092, "formation_energy_eV_per_atom": -0.333, "density_g_per_cm3": 3.89, "volume_Å3_per_atom": 12.38, "volume_above_vegards_law_percent": -0.1, "mean_nearest_neighbour_distances_Å": {"B–P": 1.98, "B–As": 2.05}}, "structure": {"cell": {"a": 4.627}, "sites": [["B", "4a", 0, 0, 0], [{"P": 0.631, "As": 0.369}, "4c", 0.25, 0.25, 0.25]], "relaxed_in": "r²SCAN", "starting_structure": "one between the relaxed BP and BAs, both begun in the structure of BP, which is a measured one from the Crystallography Open Database"}, "ground_state": {"method": "r²SCAN", "program": "dft", "energy_above_hull_meV_per_atom": 21}, "notes_on_the_results": {"notes": ["The gap with spin–orbit coupling is HSE06's, less the 0.04 eV that the coupling takes from r²SCAN's gap in this cell.", "Among measured and predicted phases the hull is of BP (F-43m), B6P (R-3m) and As, and lies 10 meV per atom below the end members in this structure, from which the mixing energy is taken.", "The structure is the supercell's average, in BP's symmetry, and the atoms lie up to 0.11 Å from its sites. A learned potential took the relaxation's first steps, and DFT finished it.", "The formation energy is relative to α-rhombohedral B, black P (measured enthalpies start from red P or else from white P, which lies higher) and black As (not its usual form)."]}, "run_times": {"this_property": ["r²SCAN single point, 6 runs (2 atoms): from 1 s (12×12×12 k-mesh) to 6 s (520 k-points) on 4 vCPUs, summing to 18 s.", "r²SCAN relaxation, 2 runs (2 atoms, 7×7×7 k-mesh): 1 s (3 steps) and 2 s (4 steps) on 4 vCPUs.", "r²SCAN relaxation (130 atoms, 2×2×2 k-mesh, 4 steps): 2.9 min on 16 vCPUs (AMD EPYC).", "r²SCAN single point with band energies, 6 runs (2 atoms): from 1 s (7×7×7 k-mesh, bands at 97 k-points) to 3 s (65 k-points, bands at 3 k-points) on 4 vCPUs, summing to 12 s.", "r²SCAN single point with band energies (130 atoms, 1 k-point, bands at 16 k-points): 3.0 min on 16 vCPUs (AMD EPYC).", "The learned potential PET-MAD, first guess at the structure, which DFT may not use (2 atoms): 10 s on 4 vCPUs (Intel Xeon).", "The learned potential PET-MAD, relaxations of the shaken end members, with the choice of their supercell (130 atoms): 46 s on 4 vCPUs (Intel Xeon).", "HSE06 single point with band energies, 4 runs (2 atoms, bands at 3 k-points): from 4 s (65 k-points) to 7 s (8×8×8 k-mesh) on 16 vCPUs (AMD EPYC), summing to 23 s.", "icet and the learned potential PET-MAD, search for a special quasirandom structure, and its relaxation to start DFT from (130 atoms): 30 s on 4 vCPUs (Intel Xeon).", "r²SCAN+SOC single point with band energies, 2 runs (2 atoms, 65 k-points, bands at 3 k-points): 5 to 11 s each on 4 vCPUs (Intel Xeon).", "r²SCAN+SOC single point with band energies (130 atoms, 1 k-point, bands at 2 k-points): 20 min on 16 vCPUs (AMD EPYC).", "HSE06 single point with unfolded bands (130 atoms, 1 k-point, bands at 3 k-points): 9.8 min on 16 vCPUs (AMD EPYC).", "Together these used 9.7 vCPU-hours.", "Its runs, timed or not, include those on its pure end members."]}}